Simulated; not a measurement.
{"film": "amorphous In–Ga–Zn oxide (In:Ga:Zn = 3:1:2)", "defect": "one H in an oxygen vacancy", "method": "Plane-wave PAW DFT in VASP 6.6.1, with the potentials In_d, Ga_d_GW, Zn, O and H, at 450 eV, in a periodic amorphous cell of about 72 metal atoms, made self-consistent at the one k-point (¼, ¼, ¼). Each run begins with a rough one in PBEsol, which in a charged cell gives a BRMIX warning, as it starts from neutral atoms. Every run is a single point at a structure that r²SCAN relaxed in our DFT code, in a cell that a learned potential had quenched. A defect's structure is a minimum from a search about one site. It needn't be the lowest there, nor its charge the stable one. The cell has one defect for about 100 O, and a uniform background cancels any charge. Its O are matched to the perfect film's by the least movement, which also names any vacant site, and a distance from the defect is from the nearest of that site and its H. r²SCAN and LAK are meta-GGAs, and HSE06 is a screened hybrid. A quadrupole coupling, as NMR sees it, is C_Q = eQV_zz/h, where V_zz is the largest principal value in size of the electric field gradient at the nucleus, with the atoms at rest and no spin. η is that tensor's asymmetry, from 0 to 1, and near 1 the sign of C_Q means little. Q is 2.85783 for ²H, −25.58 for ¹⁷O, 772 for ¹¹⁵In, 107 for ⁷¹Ga and 122 for ⁶⁷Zn, in mb (Pyykkö, Mol. Phys. 116, 1328, 2018), the last good to 8%. The cores are frozen, so their polarisation is left out. The atoms described are any H, any hydroxyl's O, the nearest metal to any H on metal and, where electrons are trapped, the nearby metal or pair of metals whose spheres gain most s electrons in r²SCAN. Beside an H, those must also match the metals that hold the electrons in our DFT code. If that leaves no O or no metal, the most changed one is added, which is that within 4 Å whose 1s level the defect moves most, up or down. In, Ga and Zn count as bonded to O within 2.65, 2.35 and 2.5 Å, and to H within 2.45, 2.2 and 2.25, and H to O within 1.3.", "film's_making": "The film is modelled by 7 cubic, periodic and stoichiometric cells of 168 atoms, with no surface and no hydrogen of their own. A learned potential cooled each from a melt, at 10 K/ps from 1,900 to 700 K, at no pressure. 1 more of this film's cells was dropped for beginning to crystallise. r²SCAN relaxed the cells to zero pressure, though a cube keeps a shear stress of about 1 GPa, and aged them: it put a vacancy (neutral, and +2) or a proton at each O, or a hydride beside each metal atom, relaxed, undid that and relaxed again, and kept any form that was over 0.04 eV lower with no O–O or metal–metal bond. A wider search can still find lower ones. A sputtered or ALD film isn't made so, and its structure may differ.", "known_errors": "Against PySCF's r²SCAN with all electrons in 11 small molecules, the gradients at In, Ga and Zn were on average 10 to 12% too small with the usual potentials, and 2 to 4% with semicore ones, which free the next s and p shells. With either they were about 4% too small at O, and 3% too large at H. In four cells of amorphous InGaZnO₄, semicore potentials raised In's by 10%, Ga's by 9% and Zn's by 4%. No value here is corrected for that. In five defects' cells with the usual potentials, a cutoff of 600 eV or four k-points moved an element's in r²SCAN by under 1% on average. No larger cell was tried, and no second code has repeated a film.", "lab_check": "Against seven measured couplings of Zn, Ga and O in crystalline oxides and hydroxides, r²SCAN's median miss was 20%, which misses our bar of 15%, LAK's 20% and HSE06's 18%. r²SCAN's were 20 to 26% too small at three Ga, 43% at the one Zn, and up to 17% too large at three O. With semicore potentials, which we tried afterwards, its median miss was 18%. We found none at In or H, or in a film.", "series": "Quadrupole couplings: single H atoms in oxygen vacancies in amorphous In–Ga–Zn oxide (In:Ga:Zn = 3:1:2)", "cell": {"name": "cell 5, site 79", "atoms_with_no_defect": "In36 Ga12 Zn24 O96", "side_Å": 13.01, "film's_density_g/cm³": 6.19}, "charge": "+1", "hydrogen_is": "H on metal", "metals_about_the_vacant_site_in_the_perfect_film": "InZn3", "atoms_within_4_Å_of_the_defect_or_described_below,_by_their_numbers_in_this_cell,_xyz_in_Å": "the vacant site: 0.32 0.08 -0.04; H 167: 0.00 0.00 0.00; In 8: -1.24 1.10 0.83; Zn 69: 0.52 -1.41 1.25; Zn 65: -0.62 -1.29 -1.79; Zn 61: 2.00 1.50 1.19; O 159: 0.26 -2.52 -0.57; O 147: 2.18 -0.50 1.93; O 143: -1.18 -1.14 2.25; O 83: 0.29 1.66 2.26; O 137: -1.54 0.31 -2.40; O 132: 1.51 2.73 -0.25; O 139: -3.10 0.37 0.14; O 154: -1.47 2.96 -0.12; Zn 62: 3.54 0.17 -1.15; O 110: 3.29 -1.65 -0.57; Ga 45: 0.05 3.44 -1.03; Ga 41: -3.12 -0.17 -1.62; O 161: 0.71 -1.66 -3.21; O 88: -2.67 -2.03 -1.55; O 148: 2.82 0.95 -2.75; In 11: 2.07 -2.73 -1.89; O 153: 1.47 -3.15 1.67; O 74: 3.93 1.52 0.19; In 28: -1.12 0.42 3.79", "nuclei": [{"nucleus": "²H of atom 167", "is": "an H on metal", "neighbours_(and_how_many_O_each_metal_has)": "In at 1.85 Å (4 O), Zn at 1.95 Å (4 O); nearest O at 2.60 and 2.79 Å", "C_Q_MHz": {"r²SCAN": 0.036, "LAK": 0.038, "HSE06": 0.037}, "η": {"r²SCAN": 0.42, "LAK": 0.42, "HSE06": 0.45}}, {"nucleus": "¹⁷O of atom 159", "is": "the most changed O within 4 Å", "neighbours_(and_how_many_O_each_metal_has)": "Zn at 1.95 Å (4 O), Zn at 2.15 Å (4 O), In at 2.15 Å (5 O), In at 2.26 Å (5 O)", "from_the_defect_Å": 2.6, "in_the_perfect_film": "Zn at 2.02 Å (4 O), In at 2.10 Å (5 O), In at 2.17 Å (5 O), Zn at 2.39 Å (5 O)", "moved_from_there_Å": 0.23, "in_the_perfect_film_in_r²SCAN": {"C_Q_MHz": 4.36, "η": 0.75}, "C_Q_MHz": {"r²SCAN": 2.75, "LAK": 2.62, "HSE06": 2.92}, "η": {"r²SCAN": 0.8, "LAK": 0.77, "HSE06": 0.84}}, {"nucleus": "¹¹⁵In of atom 8", "is": "the nearest metal to an H on metal", "neighbours": "O at 2.10, 2.12, 2.17 and 2.33 Å; H at 1.85 Å; nearest metal In at 3.04 Å", "from_the_defect_Å": 1.85, "in_the_perfect_film": "O at 2.09, 2.10, 2.11, 2.18 and 2.34 Å; nearest metal In at 3.04 Å", "moved_from_there_Å": 0.04, "in_the_perfect_film_in_r²SCAN": {"C_Q_MHz": 172, "η": 0.9}, "C_Q_MHz": {"r²SCAN": 189, "LAK": 187, "HSE06": 198}, "η": {"r²SCAN": 0.45, "LAK": 0.46, "HSE06": 0.46}}], "other_atoms_within_4_Å": {"columns": "the atom (and its neighbours), its distance from the defect in Å, C_Q in MHz in the perfect film in r²SCAN, the same here in r²SCAN, LAK and HSE06, and η here in r²SCAN", "rows": ["Zn 69 (4 O and 1 H, was 5 O) 1.95 -18.2 10.5 10.7 -10.8 1.00", "Zn 65 (4 O) 2.29 32.1 35.8 36.4 36.1 0.67", "Zn 61 (5 O, was 6 O) 2.53 14.7 26.9 27.6 26.9 0.30", "O 147 (InGaZn2) 2.77 2.71 2.66 2.49 2.80 0.32", "O 143 (In2Zn) 2.79 4.49 4.61 4.24 4.86 0.47", "O 83 (In3Zn) 2.80 -3.08 -2.95 -2.82 -3.11 0.69", "O 137 (InGaZn) 2.87 5.61 5.35 4.97 5.58 0.40", "O 132 (InGaZn) 2.92 5.38 5.59 5.16 5.81 0.61", "O 139 (In2Ga) 3.13 5.63 5.37 4.90 5.64 0.60", "O 154 (In2Ga) 3.31 4.62 4.83 4.42 5.09 0.26", "Zn 62 (4 O) 3.41 26.8 25.9 26.6 26.7 0.29", "O 110 (In2Zn) 3.47 5.47 5.62 5.26 5.83 0.24", "Ga 45 (4 O) 3.51 15.5 13.9 13.8 14.4 0.58", "Ga 41 (4 O) 3.52 -9.4 16.3 16.5 17.0 0.58", "O 161 (In3Zn) 3.63 1.60 1.19 1.14 1.28 0.81", "O 88 (GaZn3, was GaZn2) 3.69 5.07 5.09 4.70 5.29 0.26", "O 148 (InGaZn) 3.79 4.45 4.79 4.54 4.90 0.32", "In 11 (5 O) 3.79 -139 166 164 175 0.56", "O 153 (In2GaZn) 3.83 2.96 3.03 2.83 3.20 0.34", "O 74 (In2Zn2) 3.89 3.37 3.06 2.87 3.22 0.82", "In 28 (6 O) 3.97 -163 -175 -175 -180 0.55"]}, "run_times": ["r²SCAN ground state, with core levels and field gradients, in VASP, 2 runs (168 atoms): 595 to 627 s each on 16 vCPUs (AMD EPYC, Intel Xeon).", "LAK ground state, with core levels and field gradients, in VASP (168 atoms): 1,166 s on 16 vCPUs (AMD EPYC).", "HSE06 ground state, with core levels and field gradients, in VASP (168 atoms): 2,571 s on 16 vCPUs (Intel Xeon)."]}